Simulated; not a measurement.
{"formula": "Cs3Ag2BaBr9", "space_group": "P-3m1", "property": "optical response and colour of a metal", "method": {"name": "r²SCAN+rVV10", "program": "dft", "known_error": "In our tests on 21 metals, its reflectance near 633 nm missed the measured one by 4 percentage points in the median, but by 19 to 28 in copper, TiN and AuAl₂, and in an earlier test by 38 in VN."}, "notes": ["The spectrum is that of independent particles, without local fields or spin–orbit coupling. The free electrons' damping isn't calculated, but taken as 0.1 eV. The transitions between bands are smeared by 0.1 eV, and their lifetimes, which would smooth peaks and dips, are left out.", "A reflectance is a flat surface's at normal incidence, and the colour is that of its mirror reflection in daylight. They and ε are means over polarisations. The film is free-standing and has that mean ε, and the sunlight is AM1.5G. The sphere is far smaller than the wavelength, and a value for a range is a mean over photon energy. The dip is the lowest clear local minimum from 390 to 750 nm, and its place is only rough.", "The lowest plasmon is taken as the first energy at which ε₁ rises through zero with an ε₂ under 2, or under 5 if that zero is sharp. The strongest peak of energy loss can lie far higher."], "caution": "The crystal's structure or ground state is in some doubt; see the notes after the results.", "values": {"unscreened_plasma_energy_of_free_electrons_eV": 1.02, "least_unscreened_plasma_energy_over_polarisations_eV": 0.85, "polarisation_of_plasmon_and_onset": "across c", "lowest_plasmon_eV": 1.4, "interband_onset_eV": null, "width_of_clear_window_above_plasmon_eV": 0.0, "reflectance_percent": {"450 nm": 4, "550 nm": 3, "633 nm": 12, "650 nm": 12}, "permittivity_at_633_nm": {"ε1": 1.0, "ε2": 2.1}, "dip_in_reflectance": {"wavelength_nm": 530, "reflectance_percent": 1}, "interband_ε2": {"0.5 eV": 21, "0.75 eV": 11, "1 eV": 3.9, "1.25 eV": 1.4, "1.5 eV": 1.6, "2 eV": 2.0, "3 eV": 0.05, "5 eV": 0.66}, "colour_CIELAB": {"L*": 29, "a*": 28, "b*": 9, "C*": 30}, "sunlight_absorbed_by_an_opaque_piece_percent": 79, "daylight_through_a_10_nm_film_percent": 93, "width_of_hyperbolic_range_eV": 0.0, "absorption_of_a_small_sphere_in_water_um2_per_um3": {"400 to 700 nm": 5.8, "700 to 1350 nm": 20}, "mean_interband_ε2_from_800_to_2500_nm": 6.1}, "structure": {"cell": {"a": 7.853, "c": 10.061}, "sites": [["Cs", "1a", 0, 0, 0], ["Cs", "2d", "1/3", "2/3", 0.3071], ["Ag", "2d", "1/3", "2/3", 0.8542], ["Ba", "1b", 0, 0, 0.5], ["Br", "3e", 0.5, 0, 0], ["Br", "6i", 0.1743, 0.8257, 0.6949]], "relaxed_in": "r²SCAN+rVV10", "starting_structure": "a calculated one from the Alexandria database"}, "ground_state": {"method": "r²SCAN+rVV10", "program": "dft", "energy_above_hull_meV_per_atom": 84, "magnetic_order": "none"}, "notes_on_the_results": {"notes": ["The free electrons' plasma energy is 1.02 eV (1.1 across c and 0.8 along c). The plasmon is given for light polarised across c, where the crystal conducts best. That polarisation's ε₁ first rises through zero at 0.15 eV, but with an ε₂ of 59 that is too damped to count as a plasmon. The lowest zero that is sharp, or has little loss, is the plasmon at 1.40 eV. By axis, the lowest plasmons are: 1.40 eV (a zero at 0.15 eV is too damped) across c and 2.18 eV (a zero at 0.29 eV is too damped) along c.", "Up to 8 eV, the mean ε₂ of the transitions between bands has a local peak of 2.0 at 1.8 eV. For light polarised across c, the ε₂ of the transitions between bands is already over 1 at 0.3 eV, the lowest energy that is looked at, so no onset is given. But it falls under 1 higher up. Counting only energies below 5 eV, it stays there longest from 2.08 eV, and that stretch ends at 5.36 eV. It is over 1 at the plasmon, so no clear window, in which it would stay under 1, opens there.", "At 633 nm, depending on the polarisation, it reflects 9% across c and 19% along c, a contrast of 9 points by the unrounded values.", "Between 0.5 and 5 eV, a small sphere of it in water absorbs with its most prominent peak at 1.12 eV, where its cross-section for each volume is 52 μm² per μm³ and ε is −3.2 + 1.7i for the polarisation that absorbs most. The sphere's plasmon needs ε₁ near −3.5 and a small ε₂.", "From 0.38 eV to 0.83 eV, ε₁ is negative for one polarisation and positive for another, and that is the widest of several such stretches. But to count as hyperbolic it has to be larger in size than ε₂ in both, and no such range is 0.05 eV wide. Within that stretch it comes nearest at 0.64 eV, where ε is −11 + 12i across c and 6.7 + 9.8i along c.", "The remaining notes are on the crystal's structure and ground state.", "The ground state's Fermi level lies about 0.3 eV below a gap of about 3.3 eV, with 2 holes between them for every 15 atoms.", "By the formula's charges, there are holes on its Ag or its anions, which r²SCAN+rVV10 may spread too far. So the real crystal may have moments or a gap, as most other salts with such holes do in our calculations."]}, "run_times": {"this_property": ["r²SCAN+rVV10 single point with independent-particle optics (15 atoms, 144 k-points, 217 bands, k·p interpolation between the k-points): 49 s on 16 vCPUs (Intel Xeon)."]}}